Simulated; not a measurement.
{"formula": "KCeBr5", "space_group": "C2/c", "property": "effective masses", "method": {"name": "r²SCAN+rVV10 without spin–orbit coupling or phonons, as the bare bands' conductivity masses, averaged over each edge's carriers at 300 K", "program": "The DFT code and BoltzTraP2 26.3.1"}, "notes": ["A carrier's mass is the harmonic mean over directions.", "The distance to the next band is the least at one k-point, among the states within 0.1 eV of the edge.", "Values are capped at 50 mₑ. A heavier mass is only rough, and the interpolation's noise can make it far too light.", "Coordinates of k are in the reciprocal axes of the conventional cell.", "The remaining notes are on the crystal's structure and ground state.", "r²SCAN leaves the 4f electron of trivalent Ce at the Fermi level, which can make an insulator a metal. A partly filled 4f shell has several states in r²SCAN, and a calculation can end in one that is up to 0.1 eV per atom above the lowest.", "The gap of a halide in r²SCAN+rVV10 is typically 25 to 35% too narrow, by our tests."], "caution": "Some of these results are doubtful; see the notes after them.", "structure": {"cell": {"a": 12.278, "b": 7.61, "c": 11.552, "beta": 114.37}, "sites": [["K", "4e", 0, 0.4965, 0.25], ["Ce", "4a", 0, 0, 0], ["Br", "4e", 0, 0.0484, 0.25], ["Br", "8f", 0.1152, 0.3176, 1.0315], ["Br", "8f", 0.2101, 0.1712, 0.6242]], "relaxed_in": "r²SCAN+rVV10", "starting_structure": "a calculated one from the Alexandria database"}, "values": {"electron_mass_mₑ": "over 50", "electron_masses_by_direction_mₑ": {"along c": 41, "along b": "over 50", "normal to the bc plane": "over 50"}, "electron_density_of_states_mass_mₑ": 50, "effective_density_of_conduction_states_at_300_K_per_cm3": 8.8e+21, "conduction_bottom_at": "Γ", "distance_to_the_next_conduction_band_eV": 0.0, "hole_mass_mₑ": 4.0, "hole_masses_by_direction_mₑ": {"along a": 2.7, "along b": 3.6, "normal to the ab plane": 10}, "hole_density_of_states_mass_mₑ": 6.0, "effective_density_of_valence_states_at_300_K_per_cm3": 3.7e+20, "valence_top_at": "zone-boundary point k = (0.5, 0.5, 0)", "distance_to_the_next_valence_band_eV": 0.02}, "ground_state": {"method": "r²SCAN+rVV10", "program": "dft", "energy_above_hull_meV_per_atom": 59, "magnetic_order": "none"}, "notes_on_the_results": {"notes": ["The conduction band comes within 0.02 eV of its bottom at the zone-boundary point k = (0.5, 0.5, 0) too.", "Electrons, whose edge lies at Γ: 40.7 mₑ along c, 1400 along b and 2500 normal to the bc plane, with a harmonic mean of 120. Their band comes within 0.02 eV of that edge at the zone-boundary point k = (0.5, 0.5, 0), where the gap counts as direct. Their density-of-states mass, with all bands and valleys, is 49.6 mₑ. Two bands meet at the edge, to within 5 meV.", "The gap of these bands, 1.20 eV, is well under HSE06's with spin–orbit coupling, 2.09, so their edges may be other states than the real ones, or have other shapes.", "The conduction band may be cerium's 4f, which r²SCAN misplaces.", "The remaining notes are on the crystal's structure and ground state.", "The crystal's relaxation moved far from the starting structure.", "Its Ce comes out tetravalent, with no moment, which is doubtful in a compound without N, O, F or Cl: in our tests Ce was trivalent in all 30 such compounds that had a gap and a measured structure, though most of their formulas ask for that. So the real crystal, if it exists, may have moments on Ce, and then a narrower gap or none, whatever the method's usual error."], "on_the_method": {"known_error": "We have no test on bands as narrow as its electrons' and holes', whose masses depend strongly on the functional, and whose real carriers often hop as small polarons."}}, "run_times": {"this_property": ["r²SCAN+rVV10 single point with band energies, 5 runs (14 atoms, 24 k-points): from 13 s (bands at 39 k-points) to 32 s (bands at 320 k-points) on 16 vCPUs (Intel Xeon), summing to 1.8 min.", "BoltzTraP2, band interpolation and Boltzmann transport (14 atoms, 19 bands, 402 irreducible k-points): 7 s on 4 vCPUs (AMD EPYC).", "Together these used 30 vCPU-minutes."]}}